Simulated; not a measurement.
{"formula": "ScFeAl4", "space_group": "Pmma", "property": "relaxed structure and formation energy", "method": {"name": "r²SCAN", "program": "dft", "known_error": "On magnetic metals in our tests, it missed measured formation enthalpies by 0.08 eV per atom and volumes by 2% on average. Its competing phases and elements may have used any of our builds. Put on one zero, their energies agreed within 0.13 meV per atom in nine of ten, but about one magnetic run in fifty ended in another state."}, "notes": ["A learned potential took the relaxation's first steps, and DFT finished it. No distortion of lower symmetry was looked for, except any that an order of spins or orbitals brings, so the crystal may be unstable against one.", "The hull is built from a list of measured and predicted phases of these elements, in the same method. Most of those were relaxed by a learned potential and then loosely by DFT, which in a few left the potential's cell as it was.", "In our tests the cohesive energies of 22 transition metals missed by 0.4 eV per atom on average, and a compound carries its elements' errors in proportion.", "The states at the Fermi level are averaged over about 0.1 eV.", "A label such as Al1 counts that element's sites, in the structure's order.", "The formation energy is relative to hcp Sc (ferromagnetic in r²SCAN, unlike the real metal; the moments lower that metal by about 40 meV per Sc atom), ferromagnetic bcc Fe and fcc Al.", "Our list of phases has no other structure of this formula, so none was compared.", "r²SCAN puts the magnetic metals Cr, Fe and Co too low in energy beside many of their compounds, so one that has been made can seem unstable, most of all where that element is among its competing phases. In our tests, the formation energies of CoSb, Co₂P, Zr₂Co, HfCo₂, FeGe, FeSi and Cr₃Si lay about 0.1 to 0.2 eV per atom above measured ones, but those of Pt's alloys with Cr or Fe (CrPt₃, FePt, FePt₃ and Fe₃Pt) lay about as far below.", "r²SCAN can give a metal moments that are too large, or that the real one lacks, and can choose the wrong order."], "values": {"formation_energy_eV_per_atom": -0.336, "energy_above_hull_meV_per_atom": 91, "cohesive_energy_eV_per_atom": 4.18, "band_gap_eV": 0.0, "states_at_fermi_level_per_eV_per_atom": 0.37, "unenhanced_sommerfeld_coefficient_mJ_per_K2_per_mol_of_atoms": 0.87, "density_g_per_cm3": 3.59, "volume_Å3_per_atom": 16.1, "magnetic_order": "antiferromagnetic", "kind_of_order_is_decided_in_this_method": true, "net_moment_μB_per_formula_unit": 0.0, "dimensions_of_bonding": 3, "is_polar": false, "nearest_neighbours_Å": {"Fe–Al": 2.3, "Sc–Fe": 2.71}, "neighbours": {"Sc": "1 Fe at 2.71 Å and 12 Al (2 at 2.93, 4 at 3.11 and 6 at 3.14 Å)", "Fe": "8 Al (2 at 2.30, 4 at 2.50 and 2 at 2.54 Å) and 1 Sc at 2.71 Å", "Al1": "2 Fe at 2.30 Å (180° apart), 8 Al (4 at 2.74 and 4 at 2.86 Å) and 2 Sc at 3.14 Å [cuboctahedron]", "Al2": "2 Fe at 2.54 Å, 8 Al (2 at 2.72, 4 at 2.74 and 2 at 2.95 Å) and 2 Sc at 2.93 Å [distorted cuboctahedron]", "Al3": "2 Fe at 2.50 Å, 6 Al at 2.66 to 2.95 Å and 4 Sc (2 at 3.11 and 2 at 3.14 Å)"}, "shortest_distances_of_other_pairs_Å": {"Sc–Sc": 3.91, "Fe–Fe": 3.91}, "lowest_mixture_of_other_formulas": [{"formula": "ScFe4Al8", "space_group": "I4/mmm", "share_of_atoms": 0.542, "formation_energy_eV_per_atom": -0.369, "structure_is_from": "the Materials Project"}, {"formula": "ScAl3", "space_group": "Pm-3m", "share_of_atoms": 0.333, "formation_energy_eV_per_atom": -0.481, "structure_is_from": "the Materials Project"}, {"formula": "ScAl2", "space_group": "Fd-3m", "share_of_atoms": 0.125, "formation_energy_eV_per_atom": -0.53, "structure_is_from": "the Materials Project"}], "energy_above_that_mixture_meV_per_atom": 91}, "structure": {"cell": {"a": 7.595, "b": 3.907, "c": 6.513}, "sites": [["Sc", "2e", 0.25, 0, 0.384], ["Fe", "2e", 0.25, 0, 0.7998], ["Al", "2a", 0, 0, 0], ["Al", "2f", 0.25, 0.5, 0.0481], ["Al", "4j", 0.0668, 0.5, 0.6889]], "relaxed_in": "r²SCAN", "before_relaxation": {"source": "a calculated one from the Alexandria database", "space_group": "Pmma", "cell": {"a": 7.596, "b": 3.938, "c": 6.517}, "sites": [["Sc", "2e", 0.25, 0, 0.3871], ["Fe", "2e", 0.25, 0, 0.7996], ["Al", "2a", 0, 0, 0], ["Al", "2f", 0.25, 0.5, 0.0486], ["Al", "4j", 0.0682, 0.5, 0.6886]]}}, "run_times": {"relaxation_and_ground_state": ["The learned potential PET-OMat, first guess at the structure, which DFT may not use (12 atoms): 9 s on 4 vCPUs (AMD EPYC).", "r²SCAN single point, 3 runs (12 atoms): from 12 s (240 k-points, light settings) to 19 s (54 k-points, spin-polarised) on 4 vCPUs (AMD EPYC), summing to 48 s.", "r²SCAN single point, 11 runs: from 8 s (12 atoms, 480 k-points) to 29 s (24 atoms, 240 k-points, spin-polarised) on 16 vCPUs (AMD EPYC), summing to 2.8 min.", "r²SCAN relaxation, 7 runs: from 9 s (12 atoms, 200 k-points, 6 steps) to 32 s (12 atoms, 480 k-points, spin-polarised, 5 steps) on 16 vCPUs (AMD EPYC), summing to 2.2 min.", "r²SCAN single point with band energies (24 atoms, 240 k-points, bands at 120 k-points, spin-polarised): 58 s on 16 vCPUs (AMD EPYC).", "Together these used 98 vCPU-minutes."]}}